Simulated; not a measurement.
{"property": "formation energy and charge levels of a defect in a 2D semiconductor or insulator", "host": "monolayer WSe₂ (2H)", "formula": "WSe2", "defect": "Al on a site of W beside an adatom of H", "symbol": "Al_W–H_ad", "series": ["Atoms on a site of W, beside an adatom of H, in monolayer WSe₂, with what is put in changing", "Monolayers with Al on the site of a cation beside H as an adatom, with the host changing"], "method": "Plane-wave PAW DFT in our DFT code, on a free-standing monolayer that repeats only in its plane, with no symmetry and no vibrations. r²SCAN+rVV10 made 108 rough relaxations in a cell of 48 sites at one k-point, from different sites, remade bonds, random moves and net spins, and from the lowest neutral shapes among 120 relaxations in a learned potential. The search had no starts from the learned potential PET-MAD. In 3,051 other cases its starts gave a neutral form over 0.1 eV (4% of a typical gap) below the other first starts' in 1.0%, and such a form of another defect in 2.4%. That test covered only neutral states. r²SCAN+rVV10 relaxed the lowest few at each charge in the main cell of 108 sites at Γ, and HSE06, which has no dispersion here, relaxed the lowest few of those, and each charge's shape at the next. r²SCAN+rVV10 also tried HSE06's lowest. rev-vdW-DF2 relaxed only r²SCAN+rVV10's lowest, or failing that HSE06's. Each of these three functionals has its own lattice, which is held. Forces were brought under 0.025 eV/Å. The charges from −2 to +2 were tried. The screened hybrid is a single point on HSE06's structure. It is r²SCAN with a share of exact exchange that follows the sheet's calculated screening, from 6% at short range to 100% at long range. Spin–orbit coupling is only in the values that name it, which are single points with any moment along the normal. Each listed charge's lowest state in the main cell was tested by our DFT code's search for lower electronic states. A charged cell is corrected to a lone defect by our own form of the dielectric-slab correction (after Komsa and others, Phys. Rev. X 4, 031044), with r²SCAN+rVV10's static polarisabilities and the far atoms' potentials.", "lab_check_and_known_error": "This kind missed its lab check for levels, sites and ionisation energies, and passed it for the type of doping. The levels were measured by tunnelling in Mo and W dichalcogenides on substrates, while these sheets are free, and are themselves uncertain by 0.1 to 0.35 eV. With spin–orbit shifts added, HSE06's one-electron levels missed 21 measured depths by 0.30 eV on average (14% of the gap, against a mark of 10%), mostly by being shallower, and ordered 87% of clearly different pairs rightly. Its charge transition levels missed 12 by 0.29 eV (15%), the screened hybrid's by 0.27 (14%), and both ordered only 55% rightly. HSE06 had the measured type of doping in 24 of 26 cases, and the site, shape or spin in 10 of 14, some of them measured on thicker crystals, and two hosts' ionisation energies missed by 3% on average. Before doubtful measurements were set aside those were 25 of 29, 10 of 15 and, for three hosts, 6%. No formation energy was checked against a measurement. In r²SCAN+rVV10, and mostly in Mo and W dichalcogenides, a cell about twice as large moved formation energies and levels by 0.02 eV on average (under 1% of the mean energy or gap), though a shallow carrier's can move by 0.2. In that functional VASP repeated 49 formation energies to 0.02 eV on average (0.7% of their mean size), and 99 levels to under 0.01 eV (0.3% of the gap). In 59 cases from across this kind, a search with three times the starts found an HSE06 state that was over 0.1 eV lower (4% of a typical gap) at 10 of 195 charges, by up to 0.85 eV, though at none in a Mo or W dichalcogenide.", "definitions": "A defect counts as named while its guests stay near their sites and no other atom leaves its own by most of a bond. Other defects of the same atoms, such as swaps, weren't searched in full. Charge transition levels are thermodynamic, between the lowest shapes and spins found at each charge, and include the weakly screened energy of charging a sheet in vacuum. Of the band gaps, only the screened hybrid's and G₀W₀'s have that energy too, so a level just beyond another method's edge (a negative depth) can be inside a free sheet's gap. The screened hybrid's depths can be a few tenths of an eV too large, as its gap is mostly wider than G₀W₀'s and lacks spin–orbit coupling. A substrate or a dielectric would narrow the gap, and make donors and acceptors shallower. A carrier spreads over the cell if its mean weight on the outer half of the atoms is over 60% of that on all. A charge that is only such a carrier isn't counted, and a method that doesn't hold a charge has no value for its levels. A defect that is positive at mid-gap acts as a donor, and one that is negative as an acceptor, while a neutral one may still be a deep trap. There two charges are given where a level lies within 0.1 eV, and a neutral defect's spread carrier counts as given up. The screening length is 2π times the in-plane polarisability. One-electron levels are Kohn–Sham eigenvalues above that method's valence band, aligned by the far atoms with no charge correction. They're among the ten bands on either side of the last filled one, less those that spread over the cell. Without spin or spin–orbit coupling each holds two electrons. HSE06's solid reservoirs have r²SCAN+rVV10's cells, which are scaled to its own minimum unless they hold layers, chains or molecules. In a limit that is rich in one of the host's elements, the monolayer sets the other's, and no further compound is considered. A method in which the monolayer is unstable against its elements has no such limits. Heights count from the bent sheet, and nearest atoms are in Å from the defect's middle, with z along the normal. Moments are Hirshfeld's. A small v is a vacancy.", "notes": ["In HSE06 and r²SCAN+rVV10 neutral Al_W–H_ad is metastable, since the same atoms are lower as another defect, which is described at the end. No barrier between them was calculated, and no other neutral value is of that form.", "Al_W–H_ad(+1) has another spin within 0.05 eV in HSE06, so its spin is undecided.", "Al_W–H_ad(+1) ended with other moments in r²SCAN+rVV10 with spin–orbit coupling than it started with.", "Al_W–H_ad(0) has another spin within 0.05 eV in HSE06, so its spin is undecided.", "In r²SCAN+rVV10 the level to the charge +2 lies well inside the valence band, and isn't listed.", "In HSE06 the charge +1 is stable over less than 0.15 eV, which is within the method's error.", "In HSE06 the charge -2 is stable over less than 0.15 eV, which is within the method's error."], "host_values": {"lattice_constants_Å": {"HSE06": [3.287], "r²SCAN+rVV10": [3.299], "rev-vdW-DF2": [3.304]}, "bonds_in_HSE06_Å": {"W–Se": [2.52]}, "band_gap_eV": {"HSE06": 2.08, "screened hybrid": 2.58, "r²SCAN+rVV10": 1.7, "rev-vdW-DF2": 1.6, "r²SCAN+rVV10 with spin–orbit coupling": 1.41, "G₀W₀ from r²SCAN, on HSE06's structure": 2.35}, "valence_band_from_the_vacuum_eV": {"HSE06": -5.47, "screened hybrid": -5.77, "r²SCAN+rVV10": -5.34, "rev-vdW-DF2": -5.31, "r²SCAN+rVV10 with spin–orbit coupling": -5.09}, "static_screening_length_in_r²SCAN+rVV10_Å": 44.1, "formation_energy_eV_per_formula_unit": {"HSE06": -1.94, "r²SCAN+rVV10": -1.62, "rev-vdW-DF2": -1.48}}, "formation_energy_when_neutral_eV": {"caution": "Some of these results are doubtful; see the notes after them.", "from fcc Al, H₂ gas and bcc W": {"HSE06": 2.67, "r²SCAN+rVV10": 2.45, "rev-vdW-DF2": 2.58}, "on the two limits": "They are lower bounds, since a guest's own compounds with the host's elements may form first, which can raise them by several eV.", "W-rich, with Al from fcc Al and H from H₂ gas": {"HSE06": 2.67, "r²SCAN+rVV10": 2.45, "rev-vdW-DF2": 2.58}, "Se-rich, with Al from fcc Al and H from H₂ gas": {"HSE06": 0.72, "r²SCAN+rVV10": 0.82, "rev-vdW-DF2": 1.1}, "notes_on_the_results": {"caution": ["At the charge 0 the same atoms were 0.3 eV lower as another defect, in r²SCAN+rVV10, which isn't counted."]}}, "energy_to_part_it_into_its_two_neutral_defects_eV": {"HSE06": 1.95, "r²SCAN+rVV10": 1.87, "rev-vdW-DF2": 1.83}, "charge_with_the_Fermi_level_at_mid_gap": {"HSE06": "0", "screened hybrid": "0", "r²SCAN+rVV10": "0", "rev-vdW-DF2": "0 or -1"}, "charges_stable_within_the_gap": {"HSE06": [1, 0, -1, -2], "screened hybrid": [1, 0, -1, -2]}, "charge_transition_levels": [{"transition": "(+1/0)", "caution": "Some of these results are doubtful; see the notes after them.", "from_the_vacuum_eV": {"HSE06": -5.42, "screened hybrid": -5.45, "r²SCAN+rVV10": -5.44, "rev-vdW-DF2": -5.46, "r²SCAN+rVV10 with spin–orbit coupling": -5.35}, "above_the_valence_band_eV": {"HSE06": 0.05, "screened hybrid": 0.32, "r²SCAN+rVV10": -0.09, "rev-vdW-DF2": -0.15, "r²SCAN+rVV10 with spin–orbit coupling": -0.27}, "below_the_conduction_band_eV": {"HSE06": 2.02, "screened hybrid": 2.26, "r²SCAN+rVV10": 1.79, "rev-vdW-DF2": 1.74, "r²SCAN+rVV10 with spin–orbit coupling": 1.68}, "notes_on_the_results": {"caution": ["At the charge +1 the same atoms were 0.3 eV lower as another defect, in r²SCAN+rVV10's rough search, which isn't counted. At the charge 0 the same atoms were 0.3 eV lower as another defect, in r²SCAN+rVV10, which isn't counted."]}}, {"transition": "(0/-1)", "caution": "Some of these results are doubtful; see the notes after them.", "from_the_vacuum_eV": {"HSE06": -4.32, "screened hybrid": -4.34, "r²SCAN+rVV10": -4.36, "rev-vdW-DF2": -4.48, "r²SCAN+rVV10 with spin–orbit coupling": -4.34}, "above_the_valence_band_eV": {"HSE06": 1.15, "screened hybrid": 1.43, "r²SCAN+rVV10": 0.99, "rev-vdW-DF2": 0.83, "r²SCAN+rVV10 with spin–orbit coupling": 0.75}, "below_the_conduction_band_eV": {"HSE06": 0.92, "screened hybrid": 1.15, "r²SCAN+rVV10": 0.71, "rev-vdW-DF2": 0.77, "r²SCAN+rVV10 with spin–orbit coupling": 0.66}, "notes_on_the_results": {"caution": ["At the charge 0 the same atoms were 0.3 eV lower as another defect, in r²SCAN+rVV10, which isn't counted. At the charge -1 the same atoms were 0.3 eV lower as another defect, in r²SCAN+rVV10's rough search, which isn't counted."]}}, {"transition": "(-1/-2)", "caution": "Some of these results are doubtful; see the notes after them.", "from_the_vacuum_eV": {"HSE06": -3.54, "screened hybrid": -3.55, "r²SCAN+rVV10": -3.57, "rev-vdW-DF2": -3.61, "r²SCAN+rVV10 with spin–orbit coupling": -3.54}, "above_the_valence_band_eV": {"HSE06": 1.94, "screened hybrid": 2.22, "r²SCAN+rVV10": 1.78, "rev-vdW-DF2": 1.7, "r²SCAN+rVV10 with spin–orbit coupling": 1.55}, "below_the_conduction_band_eV": {"HSE06": 0.14, "screened hybrid": 0.36, "r²SCAN+rVV10": -0.08, "rev-vdW-DF2": -0.1, "r²SCAN+rVV10 with spin–orbit coupling": -0.14}, "notes_on_the_results": {"caution": ["At the charge -1 the same atoms were 0.3 eV lower as another defect, in r²SCAN+rVV10's rough search, which isn't counted. At the charge -2 the same atoms were 0.3 eV lower as another defect, in r²SCAN+rVV10's rough search, which isn't counted."]}}], "agreement_of_the_methods": "HSE06, r²SCAN+rVV10 and rev-vdW-DF2 agree on the sign of the formation energy from the elements, and span 0.22 eV, or 8% of the largest. HSE06, screened hybrid, r²SCAN+rVV10 and rev-vdW-DF2 agree on its charge at mid-gap, though a level lies close to there. From the vacuum, the 4 functionals' (+1/0) levels span 0.04 eV, or 2% of HSE06's gap. From the vacuum, the 4 functionals' (0/-1) levels span 0.16 eV, or 8% of HSE06's gap. From the vacuum, the 4 functionals' (-1/-2) levels span 0.07 eV, or 3% of HSE06's gap.", "states": [{"charge": 1, "method": "HSE06", "net_spin_μB": 3, "structure": "One Al lies 0.27 Å along the normal and 0.41 Å sideways from a site of W, with 5 Se at 2.43 (×2), 2.47 and 2.49 (×2) Å and 2 W at 3.07 Å. From it, that site's other neighbours are 1 Se at 3.20 Å. One H lies 1.23 Å beyond the sheet's outer plane of atoms, leaning from its nearest atom, with 1 Se at 1.48 Å. The Al and the H are 4.67 Å apart.", "largest_moments_μB": ["W 0.43", "W 0.43", "W 0.34", "W 0.34", "W 0.31", "W 0.31", "Al 0.09"], "Bader_charges_e": ["Al +2.21", "H -0.06"], "one_electron_levels_in_the_gap_eV": {"HSE06": ["1.68: up, empty, 73% on W, 26% on Se", "1.89: up, empty, 55% on W, 41% on Se", "2.04: up, empty, 59% on W, 40% on Se", "0.71: down, empty, 58% on W, 36% on Se, 5% on Al", "0.97 (×2): down, empty, 66% on W, 31% on Se"], "r²SCAN+rVV10 with spin–orbit coupling": ["0.17: empty", "0.31: empty", "0.41: empty", "1.25: empty", "1.35: empty"]}, "charge_correction_eV": 0.74, "nearest_atoms": ["Al 1.46 0.84 -0.28", "H -1.46 -0.84 2.95", "Se -0.65 -0.37 1.80", "Se -0.48 -0.28 -1.31", "Se 1.09 2.54 1.51", "Se 2.74 -0.33 1.51", "Se 2.89 -0.42 -1.78", "Se 1.08 2.71 -1.78", "Se -2.26 -3.25 1.77", "Se -3.94 -0.33 1.77", "W 4.51 0.60 -0.08", "W 2.78 3.60 -0.09", "W -2.34 0.63 0.13", "W -0.62 -2.34 0.13", "W -0.59 3.60 -0.03", "W 2.82 -2.31 -0.03", "Se 4.40 2.54 -1.72", "Se 1.15 -3.19 1.69", "Se -2.19 2.59 1.69", "Se 4.37 2.52 1.57"], "next_states_found": [{"higher_by_eV": {"HSE06": 0.03}, "net_spin_μB": 1, "structure": "One Al lies 0.27 Å along the normal and 0.40 Å sideways from a site of W, with 5 Se at 2.43 (×2), 2.46 and 2.49 (×2) Å and 2 W at 3.07 Å. From it, that site's other neighbours are 1 Se at 3.20 Å. One H lies 1.23 Å beyond the sheet's outer plane of atoms, leaning from its nearest atom, with 1 Se at 1.48 Å. The Al and the H are 4.66 Å apart. Its moments are opposed (a broken-symmetry state), so this isn't a true gap between multiplets."}, {"higher_by_eV": {"HSE06": 0.06}, "net_spin_μB": 1, "structure": "One Al lies 0.29 Å along the normal and 0.57 Å sideways from a site of W, with 5 Se at 2.41 (×2), 2.46, 2.49 and 2.57 Å and 2 W at 2.88 Å. From it, that site's other neighbours are 1 Se at 3.39 Å. One H lies 1.23 Å beyond the sheet's outer plane of atoms, leaning from its nearest atom, with 1 Se at 1.48 Å. The Al and the H are 4.85 Å apart."}]}, {"charge": 0, "method": "HSE06", "net_spin_μB": 2, "structure": "One Al lies 0.27 Å along the normal and 0.55 Å sideways from a site of W, with 5 Se at 2.41 (×2), 2.47 (×2) and 2.53 Å and 2 W at 2.90 Å. From it, that site's other neighbours are 1 Se at 3.32 Å. One H lies 1.21 Å beyond the sheet's outer plane of atoms, leaning from its nearest atom, with 1 Se at 1.48 Å. The Al and the H are 4.78 Å apart.", "largest_moments_μB": ["W 0.47", "W 0.47", "W 0.28", "W 0.28", "Se 0.06"], "Bader_charges_e": ["Al +2.21", "H -0.08"], "one_electron_levels_in_the_gap_eV": {"HSE06": ["0.02: up, filled, 62% on W, 33% on Se, 5% on Al", "0.17: up, filled, 67% on W, 32% on Se", "1.85: up, empty, 71% on W, 28% on Se", "1.96: up, empty, 54% on W, 43% on Se", "0.12: down, filled, 62% on W, 34% on Se", "1.05: down, empty, 65% on W, 30% on Se", "1.15: down, empty, 64% on W, 34% on Se"], "r²SCAN+rVV10 with spin–orbit coupling": ["0.12: filled", "0.44: empty", "0.56: empty", "1.27: empty", "1.37: empty"]}, "nearest_atoms": ["Al 1.53 0.88 -0.28", "H -1.53 -0.88 2.95", "Se -0.69 -0.40 1.83", "Se -0.49 -0.28 -1.26", "Se 1.02 2.68 -1.80", "Se 2.84 -0.46 -1.81", "Se 1.04 2.50 1.52", "Se 2.69 -0.35 1.52", "Se -2.31 -3.27 1.78", "Se -3.99 -0.36 1.78", "W 4.42 0.65 -0.09", "W 2.77 3.50 -0.09", "W -2.38 0.59 0.14", "W -0.68 -2.35 0.14", "W 2.79 -2.31 -0.03", "W -0.61 3.57 -0.03", "Se 4.39 2.54 -1.76", "Se -2.21 2.57 1.69", "Se 1.12 -3.20 1.69", "Se 4.36 2.52 1.60"], "next_states_found": [{"higher_by_eV": {"HSE06": 0.01}, "net_spin_μB": 0, "structure": "One Al lies 0.28 Å along the normal and 0.54 Å sideways from a site of W, with 5 Se at 2.41 (×2), 2.47 (×2) and 2.52 Å and 2 W at 2.91 Å. From it, that site's other neighbours are 1 Se at 3.32 Å. One H lies 1.21 Å beyond the sheet's outer plane of atoms, leaning from its nearest atom, with 1 Se at 1.48 Å. The Al and the H are 4.78 Å apart. Its moments are opposed (a broken-symmetry state), so this isn't a true gap between multiplets."}, {"higher_by_eV": {"HSE06": 0.11}, "net_spin_μB": 2, "structure": "One Al lies 0.29 Å along the normal and 0.55 Å sideways from a site of W, with 5 Se at 2.41 (×2), 2.49 (×2) and 2.52 Å and 2 W at 2.90 Å. From it, that site's other neighbours are 1 Se at 3.63 Å. One H lies 1.71 Å along the normal and 0.81 Å sideways from a site of W, with 1 Se at 1.49 Å. The Al and the H are 2.46 Å apart."}]}, {"charge": -1, "method": "HSE06", "net_spin_μB": 1, "structure": "One Al lies 0.26 Å along the normal and 0.52 Å sideways from a site of W, with 5 Se at 2.40, 2.42, 2.45, 2.48 and 2.50 Å and 2 W at 2.92 Å. From it, that site's other neighbours are 1 Se at 3.26 Å. One H lies 1.19 Å beyond the sheet's outer plane of atoms, leaning from its nearest atom, with 1 Se at 1.48 Å. The Al and the H are 4.74 Å apart.", "largest_moments_μB": ["W 0.46", "W 0.28"], "Bader_charges_e": ["Al +2.22", "H -0.10"], "one_electron_levels_in_the_gap_eV": {"HSE06": ["0.18: up, filled, 64% on W, 32% on Se", "0.25: up, filled, 59% on W, 38% on Se", "0.54: up, filled, 65% on W, 32% on Se", "1.93: up, empty, 64% on W, 35% on Se", "0.25: down, filled, 58% on W, 37% on Se, 5% on Al", "0.54: down, filled, 65% on W, 32% on Se", "1.19: down, empty, 64% on W, 33% on Se"], "r²SCAN+rVV10 with spin–orbit coupling": ["0.03: filled", "0.12: filled", "0.36 (×2): filled", "0.59: empty"]}, "charge_correction_eV": 0.73, "nearest_atoms": ["Al 1.51 0.89 -0.28", "H -1.51 -0.89 2.91", "Se -0.65 -0.40 1.80", "Se -0.47 -0.27 -1.29", "Se 2.66 -0.32 1.51", "Se 2.81 -0.44 -1.80", "Se 1.03 2.71 -1.80", "Se 1.04 2.54 1.51", "Se -2.28 -3.25 1.76", "Se -3.97 -0.35 1.78", "W 4.41 0.64 -0.09", "W 2.76 3.53 -0.09", "W -2.36 0.59 0.13", "W -0.61 -2.36 0.13", "W 2.72 -2.33 -0.03", "W -0.61 3.60 -0.03", "Se 4.38 2.54 -1.75", "Se 1.12 -3.22 1.71", "Se -2.20 2.57 1.68", "Se 4.35 2.52 1.59"], "next_states_found": [{"higher_by_eV": {"HSE06": 0.12}, "net_spin_μB": 1, "structure": "One Al lies 0.28 Å along the normal and 0.51 Å sideways from a site of W, with 5 Se at 2.40, 2.42, 2.47, 2.49 and 2.51 Å and 2 W at 2.93 and 2.95 Å. From it, that site's other neighbours are 1 Se at 3.55 Å. One H lies 1.71 Å along the normal and 0.76 Å sideways from a site of W, with 1 Se at 1.49 Å. The Al and the H are 2.39 Å apart."}]}, {"charge": -2, "method": "HSE06", "net_spin_μB": 0, "structure": "One Al lies 0.25 Å along the normal and 0.51 Å sideways from a site of W, with 5 Se at 2.42 (×2), 2.46 (×2) and 2.48 Å and 2 W at 2.95 Å. From it, that site's other neighbours are 1 Se at 3.20 Å. One H lies 1.16 Å beyond the sheet's outer plane of atoms, leaning from its nearest atom, with 1 Se at 1.48 Å. The Al and the H are 4.67 Å apart.", "Bader_charges_e": ["Al +2.23", "H -0.12"], "one_electron_levels_in_the_gap_eV": {"HSE06": ["0.42: filled, 56% on W, 38% on Se, 6% on Al", "0.61: filled, 64% on W, 32% on Se", "0.66: filled, 64% on W, 34% on Se"], "r²SCAN+rVV10 with spin–orbit coupling": ["0.16 (×2): filled", "0.40 (×2): filled", "0.50 (×2): filled"]}, "charge_correction_eV": 2.96, "nearest_atoms": ["Al 1.50 0.86 -0.26", "H -1.50 -0.86 2.88", "Se -0.64 -0.37 1.78", "Se -0.46 -0.26 -1.30", "Se 2.83 -0.46 -1.78", "Se 1.02 2.68 -1.78", "Se 1.04 2.50 1.52", "Se 2.69 -0.35 1.52", "Se -2.28 -3.25 1.75", "Se -3.95 -0.35 1.75", "W 4.43 0.61 -0.08", "W 2.74 3.53 -0.08", "W -0.62 -2.35 0.12", "W -2.34 0.64 0.12", "W -0.66 3.54 -0.03", "W 2.74 -2.34 -0.03", "Se 4.36 2.52 -1.73", "Se 1.11 -3.22 1.70", "Se -2.23 2.58 1.70", "Se 4.34 2.50 1.58"], "next_states_found": [{"higher_by_eV": {"HSE06": 0.14}, "net_spin_μB": 0, "structure": "One Al lies 0.26 Å along the normal and 0.49 Å sideways from a site of W, with 5 Se at 2.42 (×2), 2.46 and 2.49 (×2) Å and 2 W at 2.96 Å. From it, that site's other neighbours are 1 Se at 3.48 Å. One H lies 1.70 Å along the normal and 0.72 Å sideways from a site of W, with 1 Se at 1.49 Å. The Al and the H are 2.34 Å apart."}]}], "lowest_neutral_shapes_of_the_search": [{"method": "r²SCAN+rVV10, roughly, in the small cell", "above_the_lowest_eV": 0.0, "net_spin_μB": 2, "structure": "One Al lies 0.28 Å along the normal and 0.54 Å sideways from a site of W, with 5 Se at 2.41 (×2), 2.48 (×2) and 2.52 Å and 2 W at 2.90 Å. From it, that site's other neighbours are 1 Se at 3.34 Å. One H lies 1.24 Å beyond the sheet's outer plane of atoms, leaning from its nearest atom, with 1 Se at 1.48 Å. The Al and the H are 4.81 Å apart."}, {"method": "r²SCAN+rVV10, roughly, in the small cell", "above_the_lowest_eV": 0.11, "net_spin_μB": 2, "structure": "One Al lies 0.29 Å along the normal and 0.55 Å sideways from a site of W, with 5 Se at 2.41 (×2), 2.50 (×2) and 2.51 Å and 2 W at 2.90 Å. From it, that site's other neighbours are 1 Se at 3.65 Å. One H lies 1.72 Å along the normal and 0.82 Å sideways from a site of W, with 1 Se at 1.49 Å. The Al and the H are 2.47 Å apart."}, {"method": "r²SCAN+rVV10, roughly, in the small cell", "above_the_lowest_eV": 1.13, "net_spin_μB": 0, "structure": "One Al lies 0.06 Å sideways from a site of W, with 6 Se at 2.45, 2.54 (×2) and 2.55 (×3) Å and 3 W at 3.36 Å. One H lies 0.16 Å beyond the sheet's outer plane of atoms, bridging two atoms, with 1 Se at 1.63 Å and 1 W at 1.87 Å. The Al and the H are 3.53 Å apart."}], "the_same_neutral_atoms_as_another_defect": {"lower_by_eV": {"HSE06": 0.01, "r²SCAN+rVV10": 0.3}, "method": "HSE06", "net_spin_μB": 0, "structure": "One Al lies 0.22 Å sideways from a site of W, with 6 Se at 2.48 (×3), 2.49, 2.70 and 2.73 Å and 3 W at 3.18 (×2) and 3.36 Å. One H lies in the sheet's middle plane, bridging two atoms, with 2 W at 1.83 and 1.85 Å. The Al and the H are 2.24 Å apart."}, "run_times": ["r²SCAN+rVV10 single point in our DFT code (48 atoms): 18 s on 4 vCPUs (AMD EPYC).", "r²SCAN+rVV10 rough relaxations of the search, up to eight in turn, in our DFT code, 17 runs (49 atoms): 184 to 1,943 s each on 4 vCPUs (AMD EPYC, AMD EPYC 9755).", "relaxations with a learned potential, and not DFT (49 atoms): 11 s on one shared H100.", "r²SCAN+rVV10 single point in our DFT code, 6 runs (108 to 109 atoms): 47 to 251 s each on 16 vCPUs (AMD EPYC, AMD EPYC 9755, Intel Xeon 6975P-C).", "r²SCAN+rVV10 relaxation in our DFT code, 15 runs (109 atoms): 156 to 439 s each on 16 vCPUs (AMD EPYC 9755, Intel Xeon 6975P-C, Intel Xeon Platinum 8488C).", "HSE06 single point in our DFT code (108 atoms): 17 s on one H200.", "HSE06 relaxation in our DFT code, 13 runs (109 atoms): 16 to 49 s each on one H100.", "r²SCAN+rVV10 search for a lower electronic state in our DFT code, 7 runs (109 atoms): 665 to 2,284 s each on 16 vCPUs (AMD EPYC 9755, Intel Xeon 6975P-C, Intel Xeon Platinum 8488C).", "HSE06 search for a lower electronic state in our DFT code, 5 runs (109 atoms): 55 to 130 s each on one H100.", "screened hybrid single point in our DFT code (108 atoms): 36 s on one H200.", "screened hybrid single point with a search for a lower electronic state in our DFT code, 4 runs (109 atoms): 59 to 169 s each on one H100.", "rev-vdW-DF2 single point in our DFT code (108 atoms): 42 s on 16 vCPUs (AMD EPYC).", "rev-vdW-DF2 relaxation with a search for a lower electronic state in our DFT code, 4 runs (109 atoms): 161 to 531 s each on 16 vCPUs (AMD EPYC 9755).", "r²SCAN+rVV10 spin–orbit single point in our DFT code (108 atoms): 15 s on one H200.", "r²SCAN+rVV10 spin–orbit single point with a search for a lower electronic state in our DFT code, 4 runs (109 atoms): 27 to 123 s each on one H100."]}